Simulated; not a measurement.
{"formula": "NH4VO(PO4)·H2O", "space_group": "P2_1", "property": "refractive index and optical absorption", "method": {"name": "r²SCAN+U+rVV10 by independent particles, moved to HSE06's gap, without excitons, local fields, phonons or spin–orbit coupling", "program": "dft", "known_error": "We have no test on magnets, and in our tests on 54 other crystals with direct gaps over 1.2 eV, it missed the refractive index measured below the gap by 3% on average."}, "notes": ["In a magnet one shift for all transitions is crude, and those within an ion's own shell, which colour many such crystals, are missing. Local fields would lower the index and the absorption most for light polarised perpendicular to its chains.", "The onsets share the error of HSE06's gap. In our tests on seven magnetic oxides of Ti or V, HSE06's gap was 0.9 to 2.2 eV wider than the measured one.", "Coordinates of k are in the reciprocal axes of the conventional cell.", "The remaining notes are on the crystal's structure and ground state.", "r²SCAN+U+rVV10 can choose the wrong magnetic order, or give one to a crystal that really has none.", "A U can give moments to a compound with one d electron that really has none, as it does the metal SrVO₃, and VO₂, whose ions really pair."], "caution": "The crystal's structure or ground state is in some doubt; see the notes after the results.", "structure": {"cell": {"a": 7.666, "b": 4.715, "c": 8.42, "beta": 117.31}, "sites": [["N", "2a", 0.1391, 0, -0.1332], ["H", "2a", 0.0676, 0.0411, 0.419], ["H", "2a", 0.0128, 0.9752, 0.7514], ["H", "2a", 0.1316, 0.18, -0.0665], ["H", "2a", 0.1573, 0.8212, -0.0542], ["H", "2a", 0.243, 0.9339, 0.3807], ["H", "2a", 0.2566, 0.0206, 0.8392], ["V", "2a", 0.3534, 0.4099, 0.5885], ["P", "2a", 0.3867, 0.4648, 0.2198], ["O", "2a", 0.1915, 0.5098, 0.0603], ["O", "2a", 0.1812, 0.1007, 0.4019], ["O", "2a", 0.155, 0.5457, 0.5769], ["O", "2a", 0.3923, 0.5987, 0.396], ["O", "2a", 0.4371, 0.1483, 0.2463], ["O", "2a", 0.4418, 0.133, 0.7852]], "relaxed_in": "r²SCAN+U+rVV10 (U = 1 eV on V)", "starting_structure": "a measured one from the Crystallography Open Database"}, "values": {"refractive_index_at_long_wavelengths": 1.68, "electronic_permittivity": 2.82, "refractive_index_at_589_nm": 1.7, "refractive_index_at_589_nm_by_polarisation": {"nearly perpendicular to the ab plane": 1.63, "along b": 1.68, "at 8° from a": 1.79}, "birefringence_at_long_wavelengths": 0.151, "birefringence_at_589_nm": 0.162, "abbe_number": 44, "onset_of_direct_absorption_at_1_per_μm_eV": 4.01, "onset_above_band_gap_eV": 0.02, "onset_of_direct_absorption_at_10_per_μm_eV": 5.59, "direct_absorption_at_589_nm_per_μm": 0, "efficiency_of_an_ideal_solar_cell_0.5_μm_thick_by_direct_absorption_percent": 0.0}, "ground_state": {"method": "r²SCAN+U+rVV10", "program": "dft", "energy_above_hull_meV_per_atom": 19, "magnetic_order": "ferromagnetic", "kind_of_order_is_decided_in_this_method": false}, "notes_on_the_results": {"notes": ["Every transition is moved up by 1.70 eV, which makes the least direct gap 4.01 eV, as in HSE06. That is also its band gap, to within 0.02 eV.", "The transition across r²SCAN+U+rVV10's least direct gap, at a point near k = (0.5, 0.2, −0.5), is weak: its Kane energy 2|p|²/m is 0.02 eV, as a mean over polarisations. No transition at that point up to 3.0 eV higher has a mean Kane energy of 1 eV.", "Some polarisation reaches 1 per μm at 4.01 eV, and each has done so by 4.36 eV. But they don't all reach it at once until 5.53 eV.", "Up to 11 eV, the mean ε₂, smoothed, has peaks of 2.0 at 7.0 eV, 3.0 at 7.7 eV and 2.0 at 9.6 eV.", "The remaining notes are on the crystal's structure and ground state.", "The crystal's relaxation moved far from the starting structure.", "Its cell's a ends 13% longer than in the measured structure from which it began, which is beyond the usual error.", "The magnetic order is undecided, since the lowest states are too close to rank with confidence."]}, "run_times": {"this_property": ["HSE06 single point with band energies (30 atoms, 45 k-points, bands at 9 k-points, spin-polarised): 2.0 min on 16 vCPUs (AMD EPYC).", "r²SCAN+U+rVV10 single point with independent-particle optics, 2 runs (30 atoms, 144 k-points, spin-polarised): 76 s (1 k-point for the optics, 49 empty bands) and 13 min (79 empty bands) on 16 vCPUs (AMD EPYC).", "Together these used 4.3 vCPU-hours."]}}